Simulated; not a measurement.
{"series": "The residual resistivity of Ta2N (anti-CdI2 type) with Mo on sites of Ta", "what_changes": "their number", "about": "These values are gathered from the members' own records, and the series may have further members that aren't given here. A pair of members is compared in the methods that have both. The methods disagree on it if two put it in opposite orders, each by more than any stated margin, and it's otherwise too close to tell if one is within that margin. Signs are counted likewise. A percentage is null where the mean size is within the margin. Agreement between methods doesn't show that they're right.", "quantities": [{"quantity": "the residual resistivity, in µΩ·cm", "methods_and_checks": ["The Kubo–Greenwood formula on plane-wave DFT in VASP, with our own extrapolation from an added scattering rate η to none, in three random supercells of about 200 sites, with their atoms at rest after relaxations by a learned potential and then PBEsol. The cells' scatter leaves a value unsure by several per cent or more, in all the methods alike, so close members' order is unsure. We didn't calculate whether a crystal would hold so much disorder. We compared about 680 of our results with about 3 defects for each 100 sites, in PBEsol, with the dilute limit by another method and program, which they needn't match exactly. In hosts with ample carriers, about 530 defects with no spin gave a median of 0.99 times that limit, with four fifths between 0.78 and 1.22 times, and all between 0.3 and 2.5. Another 70 weak scatterers, whose limit is under 5 µΩ·cm, gave 0.8 to 2.3 times, and 34 that were run with spin 0.2 to 1.9. In semimetals and other hosts with few carriers, 46 gave 0.1 to 3.3 times. That leaves out the cases that we call unresolved and ten whose guests lay in another place, and no larger amount was compared. The functionals share these errors, so their spread is no bound on them. This method narrowly passed its lab check on crystals. r²SCAN (or PBEsol, for three with moments) was off by a factor of 1.32 on average, where our limit for passing is 1.35, against the measured residual resistivities of 21 crystals with 2 to 26% of vacancies or solutes. It gave 0.6 to 1.3 times the measured value, but 3.5 times for one nitride whose perfect crystal is unstable. It put in the right order all ten pairs that differ only in amount, and whose measured values differ by over 20%. None had interstitials or exchanged atoms, and none was of NiAl, TiN, Ru, Mo, Rh or Ir."], "members": [{"member": "3.0 for each 100 of all its sites, which is 5% of its Ta sites", "note": "In r²SCAN, PBEsol and LDA a higher range of η moves the value by over 20%.", "r²SCAN": 15.2, "PBEsol": 13.6, "LDA": 13.1}, {"member": "12.1 for each 100 of all its sites, which is 18% of its Ta sites", "r²SCAN": 42.9, "PBEsol": 41.3, "LDA": 40.7}], "agreement": {"margin": 2.0, "all methods": {"on_each_member's_sign": {"agree": 2, "disagree": 0}, "on_each_pair's_order": {"agree": 1, "disagree": 0}}, "PBEsol against r²SCAN": {"on_each_member's_sign": {"agree": 2, "disagree": 0}, "on_each_pair's_order": {"agree": 1, "disagree": 0}, "mean_difference": -1.6, "mean_absolute_difference_as_percent_of_the_mean_size": 5.5, "mean_absolute_difference_in_changes_between_members_as_percent_of_their_mean_size": 0.0}, "LDA against r²SCAN": {"on_each_member's_sign": {"agree": 2, "disagree": 0}, "on_each_pair's_order": {"agree": 1, "disagree": 0}, "mean_difference": -2.15, "mean_absolute_difference_as_percent_of_the_mean_size": 7.4, "mean_absolute_difference_in_changes_between_members_as_percent_of_their_mean_size": 0.4}}}]}